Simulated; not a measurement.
{"formula": "Mn3O4", "space_group": "I4_1/amd", "property": "the optical frequencies, with the atoms that move in each", "method": {"name": "lattice dynamics at Γ, starting from the crystal as relaxed in BEEF-vdW", "program": "VASP 6.6.1", "run_in": "BEEF-vdW", "as_run": ["VASP calculated the vibrations at Γ from displacements in BEEF-vdW, for the relaxed crystal, in its magnetic order and averaged over that order's domains."], "in_general": "The harmonic frequencies at the zone centre of the primitive cell are calculated in the ground state's own method and magnetic order, for a metal or an insulator. They leave out the longitudinal shift, anharmonicity and the rest of the zone, so they can't show that a crystal is stable. Against 15 or more crystals' measurements, r²SCAN's and HSE06's highest frequency was typically 2 or 3% off, more if soft. Our DFT code gives the force constants, or VASP the forces on displaced atoms, from which our own scripts take them. The scripts impose the crystal's symmetry and the acoustic sum rule, and find the modes."}, "notes": ["VASP calculated the vibrations at Γ from displacements in BEEF-vdW, for the relaxed crystal, in its magnetic order and averaged over that order's domains."], "structure": {"origin_choice": 2, "cell": {"a": 5.795, "c": 9.716}, "sites": [["Mn", "4a", 0, 0.75, 0.125], ["Mn", "8d", 0, 0, 0.5], ["O", "16h", 0, 0.0269, 0.2548]], "relaxed_in": "BEEF-vdW", "starting_structure": "a measured one from the Crystallography Open Database"}, "values": {"lowest_optical_vibration_at_Γ_in_cm⁻¹": 111, "highest_vibration_at_Γ_without_the_longitudinal_shift_in_cm⁻¹": 579}, "notes_on_the_results": {"notes": ["Optical vibrations at Γ in cm⁻¹, each with the element that has the largest share of its kinetic energy: 111 (×2, 84% Mn), 142 (×2, 94% Mn), 153 (×2, 81% Mn), 157 (75% Mn), 158 (93% Mn), 160 (94% Mn), 204 (×2, 58% O), 207 (83% Mn), 246 (68% O), 248 (91% Mn), 258 (×2, 86% O), 274 (100% O), 318 (77% O), 327 (×2, 56% O), 339 (51% Mn), 354 (83% Mn), 368 (100% O), 381 (100% O), 409 (58% O), 431 (83% O), 440 (×2, 95% O), 446 (×2, 67% O), 475 (91% O), 527 (×2, 100% O), 544 (×2, 69% O), 544 (80% O), 563 (99% O), 579 (100% O), 579 (86% O). In a polar crystal these are the transverse frequencies.", "Each element's frequency in cm⁻¹, if one of its atoms moved in every primitive cell, all in step, with the other atoms held, as a root mean square over sites and directions: Mn 255 and O 414. The root mean square of all the frequencies at Γ, with the three acoustic ones as zero, is 354 cm⁻¹."]}, "run_times": {"this_calculation": ["VASP, BEEF-vdW forces in one displaced cell for Γ phonons, 22 runs (14 atoms, 128 k-points, spin-polarised): 6.4 to 12 min each on 16 vCPUs, summing to 3.3 h."]}}